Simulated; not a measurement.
{"formula": "CsIn2AcBr6", "space_group": "R3", "property": "refractive index and optical absorption", "method": {"name": "r²SCAN+rVV10 by independent particles, moved to HSE06's gap, without excitons, local fields, phonons or spin–orbit coupling", "program": "dft", "known_error": "In our tests on 54 crystals with direct gaps over 1.2 eV, it missed the refractive index measured below the gap by 3% on average, while Abbe numbers were about a quarter too high, and absorption near the edge was often only half the measured."}, "notes": ["The onsets share the error of HSE06's gap. In our tests on 31 oxides and halides of Zn, Cd, Ga, In, Ge, Sn or Sb, HSE06's gap was nearly always narrower than the measured one, by 0.55 eV on average.", "Coordinates of k are in the reciprocal axes of the conventional cell.", "The remaining notes are on the crystal's structure and ground state.", "The gap of a halide in r²SCAN+rVV10 is typically 25 to 35% too narrow, by our tests."], "caution": "Some of these results are doubtful; see the notes after them.", "values": {"refractive_index_at_long_wavelengths": 1.95, "electronic_permittivity": 3.81, "refractive_index_at_589_nm": 2.04, "refractive_index_at_589_nm_by_polarisation": {"across c": 2.04, "along c": 2.02}, "birefringence_at_long_wavelengths": 0.022, "birefringence_at_589_nm": 0.024, "abbe_number": 15, "onset_of_direct_absorption_at_1_per_μm_eV": 4.06, "onset_above_band_gap_eV": 0.21, "onset_of_direct_absorption_at_10_per_μm_eV": 4.11, "direct_absorption_at_589_nm_per_μm": 0, "efficiency_of_an_ideal_solar_cell_0.5_μm_thick_by_direct_absorption_percent": 0.0}, "structure": {"cell": {"a": 8.581, "c": 18.669}, "sites": [["Cs", "3a", 0, 0, 0], ["In", "3a", 0, 0, 0.2487], ["In", "3a", 0, 0, 0.7704], ["Ac", "3a", 0, 0, 0.5428], ["Br", "9b", 0.049, 0.319, 0.1415], ["Br", "9b", 0.0962, 0.706, 0.3222]], "relaxed_in": "r²SCAN+rVV10", "starting_structure": "a calculated one from the Alexandria database"}, "ground_state": {"method": "r²SCAN+rVV10", "program": "dft", "energy_above_hull_meV_per_atom": 102, "magnetic_order": "none"}, "notes_on_the_results": {"notes": ["Every transition is moved up by 0.48 eV, which makes the least direct gap 4.06 eV, as in HSE06. The band gap in HSE06 is 3.86 eV, and without phonons nothing is absorbed between the two.", "The transition across r²SCAN+rVV10's least direct gap, at a point near k = (0.15, 0.31, 0.86), is weak: its Kane energy 2|p|²/m is 0.94 eV, as a mean over polarisations (1.2 across c and 0.45 along c). The first transition at that point whose mean Kane energy is 1 eV or more lies 0.28 eV higher. But absorption is strong just above that gap, so the transition across the least direct gap doesn't describe the edge.", "Up to 11 eV, the mean ε₂, smoothed by 0.1 eV, has peaks of 5.3 at 4.4 eV, 4.8 at 5.9 eV, 4.8 at 6.4 eV and 3.9 at 8.7 eV.", "Spin–orbit coupling, which is left out, narrows the least direct gap by 0.10 eV, and may move the onsets by as much.", "The remaining notes are on the crystal's structure and ground state.", "The crystal's relaxation moved far from the starting structure."]}, "run_times": {"this_property": ["HSE06 single point with band energies (10 atoms, 16 k-points, bands at 4 k-points): 93 s on 16 vCPUs (Intel Xeon).", "r²SCAN+rVV10 single point with independent-particle optics, 2 runs (10 atoms, 50 k-points): 72 s (1 k-point for the optics, 43 empty bands) and 7.4 min (79 empty bands, k·p interpolation between the k-points) on 4 vCPUs (Intel Xeon).", "Together these used 59 vCPU-minutes."]}}